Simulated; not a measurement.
{"formula": "LiMg2InSe4", "space_group": "Pmn2_1", "property": "point defect", "of": {"defect": "N on Se's site", "site": ["Se", "2a", 0, 0.8313, 0.1171]}, "method": {"name": "DD-RSH-CAM supercell at one k-point, with the atoms held where r²SCAN+rVV10 left them after a search in PBEsol, and corrected for its size", "program": "VASP 6.6.1, with our DFT code for the band gap and the permittivities, and pydefect 0.10.1 for the correction", "known_error": "Four deep acceptors' levels were 0.4 to 1.2 eV deeper than measured."}, "notes": ["Charges from +3 to −1 were calculated, in a supercell of 48 atoms whose images lie 9.9 Å apart. There, at one mean-value k-point, away from Γ, VASP relaxed 22 defect structures with PBEsol, and then, with r²SCAN+rVV10, the best at each charge that the defect held. A relaxation stops, often at its first step in the second functional, once it is predicted to gain under 4 meV more in the first or 8 meV in the second, and that gain is counted. One that runs out of steps may have up to 50 meV left. The size correction (after Kumagai and Oba) uses a static permittivity of 7.0 to 7.6 by axis. Of three sites it is on the one that is lowest at a charge of −1, by 0.02 and 0.04 eV in PBEsol. Its other charges were started only there, and on another site its levels may differ.", "Only the nearest neighbours are listed, so longer bonds may be left out.", "The remaining notes are on the crystal's structure and ground state.", "The gap in r²SCAN+rVV10 is typically 20 to 30% too narrow, by our tests."], "caution": "Some of these results are doubtful; see the notes after them.", "values": {"host_band_gap_eV": 3.91, "stable_charges": null, "transition_levels": [{"charges": "+3/+2", "above_valence_band_eV": 0.59, "below_conduction_band_eV": 3.32}, {"charges": "+2/0", "above_valence_band_eV": null, "below_conduction_band_eV": null}, {"charges": "0/-1", "above_valence_band_eV": 1.72, "below_conduction_band_eV": 2.19}]}, "structure": {"cell": {"a": 8.431, "b": 7.248, "c": 6.813}, "sites": [["Li", "2a", 0, 0.1624, 0], ["Mg", "4b", 0.2486, 0.3324, 0.4988], ["In", "2a", 0, 0.8309, 0.4977], ["Se", "2a", 0, 0.1668, 0.6269], ["Se", "2a", 0, 0.8313, 0.1171], ["Se", "4b", 0.246, 0.3326, 0.1211]], "relaxed_in": "r²SCAN+rVV10", "starting_structure": "a calculated one from the Alexandria database"}, "ground_state": {"method": "r²SCAN+rVV10", "program": "our DFT code", "energy_above_hull_meV_per_atom": 13, "magnetic_order": "none"}, "notes_on_the_results": {"notes": ["VASP then ran DD-RSH-CAM on five of the defect's structures and on the perfect cell, with the atoms held. Those are the states that were stable in r²SCAN or might become so, and the hybrid hasn't tested any other charge. The valence-band top is the perfect cell's highest level, moved by r²SCAN's step from its k-point to the true top, and the gap of 3.9 eV is DD-RSH-CAM's by our DFT code. DD-RSH-CAM's share of exact exchange falls from 100% at short range to 21% at long range, which is the inverse of the crystal's electronic permittivity, and is half way between at 0.4 Å.", "The study in r²SCAN has these doubts. The closed shell at a charge of +1 came out unstable beside a stable open one, from whose structure it wasn't started. So a lower form or spin of it may have been missed, and its energy and levels aren't settled. The hybrid ran only on its structures, so a level beside a charge of +1 isn't settled here either.", "As the Fermi level rises through the gap, the defect's charge seems to go from +3 to +2, then 0, then −1. (+3/+2) lies 0.59 eV above the valence-band top and 3.32 eV below the conduction-band bottom. (+2/0) isn't settled, and came out 0.60 eV above the valence-band top and 3.31 eV below the conduction-band bottom. It takes more than one electron at once (negative U), and there the charge +1 lies 0.71 eV higher. (0/−1) lies 1.72 eV above the valence-band top and 2.19 eV below the conduction-band bottom.", "Counting from the valence-band top, the study from r²SCAN+rVV10's energies, in HSE06's gap of 3.1 eV, has (+3/0) at 0.06 eV; (0/−1) at 0.94 eV. That puts (+3/0) 3.05 eV and (0/−1) 2.17 eV below HSE06's conduction-band bottom. Not all of that study's levels are settled.", "At a charge of −1, it has 1 Li at 2.02 Å, 2 Mg at 2.02 Å and 1 In at 2.11 Å, where Se had 1 Li at 2.53 Å, 2 Mg at 2.56 Å and 1 In at 2.59 Å. At a charge of 0, with one unpaired electron and 86% of the atoms' spin on one N, it has 2 Mg at 2.09 Å, 1 In at 2.17 Å and 1 Li at 2.40 Å, where Se had 1 Li at 2.53 Å, 2 Mg at 2.56 Å and 1 In at 2.59 Å, and lies 0.3 Å off the site. At a charge of +2, with one unpaired electron and 92% of the atoms' spin on one Se and one N, it has 1 Se at 1.82 Å, 1 Li at 2.10 Å and 2 Mg at 2.11 Å, where Se had 1 Li at 2.53 Å, 2 Mg at 2.56 Å and 1 In at 2.59 Å (of which 1 In is now 4.75 Å away), and lies 0.9 Å off the site, and one Se atom has moved 1.5 Å towards the defect's site. At a charge of +3, it has 1 Se at 1.81 Å, 2 Mg at 2.10 Å and 1 Li at 2.15 Å, where Se had 1 Li at 2.53 Å, 2 Mg at 2.56 Å and 1 In at 2.59 Å (of which 1 In is now 4.62 Å away), and lies 0.8 Å off the site, and one Se atom has moved 2.1 Å towards the defect's site, and two Se have formed a bond of 2.57 Å.", "At a charge of +3, DD-RSH-CAM leaves a force of 1.2 eV/Å, net of any in the perfect cell, on an atom, so that state might gain up to some tenths of an eV by relaxing."]}, "run_times": {"this_property": ["Our DFT code, r²SCAN DFPT permittivity and Born charges with their ground state (16 atoms, 36 k-points, further k-points of its own for the field's response): 49 s on 16 vCPUs (Intel Xeon).", "Our DFT code, RPA@r²SCAN dielectric matrix at one q-point with its ground state (16 atoms, 2 k-points, 1,737 empty bands, 150 eV screening cutoff): 91 s on 16 vCPUs (Intel Xeon).", "Our DFT code, DD-RSH-CAM single point (16 atoms, 36 k-points): 3.4 min on 16 vCPUs (Intel Xeon).", "Our DFT code, DD-RSH-CAM's screened stand-in single point with band energies (16 atoms, 36 k-points, bands at 2 k-points): 5.3 min on 16 vCPUs (Intel Xeon).", "Our DFT code, r²SCAN single point, 2 runs (16 atoms): 16 s (24 k-points) and 33 s (96 k-points) on 4 vCPUs (Intel Xeon).", "Our DFT code, r²SCAN single point with band energies (16 atoms, 24 k-points, bands at 54 k-points): 28 s on 16 vCPUs (Intel Xeon).", "Our DFT code, r²SCAN single point with band energies, 2 runs (16 atoms, bands at 4 k-points): 20 s (24 k-points) and 26 s (54 k-points) on 4 vCPUs (Intel Xeon).", "Our DFT code, HSE06 single point with band energies (16 atoms, 36 k-points, bands at 2 k-points): 3.5 min on 16 vCPUs (Intel Xeon).", "Our DFT code, r²SCAN DFPT Γ-point phonons, permittivity and Born charges with their ground state (16 atoms, 36 k-points, further k-points of its own for the field's response): 2.1 min on 16 vCPUs (Intel Xeon).", "pydefect, finite-size charge corrections, 27 runs: 2 to 3 s each on 4 vCPUs (AMD EPYC), summing to 64 s.", "Its runs, timed or not, include those on the perfect crystal, and the semilocal search for the defect's structures."]}}